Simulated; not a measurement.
{"formula": "CdSnP2", "space_group": "I-42d", "property": "relaxed structure and ground state", "method": {"name": "r²SCAN+D4", "program": "dft", "in_general": "The crystal is relaxed with density functional theory in a plane-wave PAW code, using r²SCAN+D4, with spin. That is r²SCAN, a meta-GGA functional, with the D4 correction for dispersion forces. DFT starts from a learned potential's guess (PET-MAD or PET-OMat) where that lies near the starting structure, and from the starting structure too where the guess goes far. A few collinear magnetic orders are tried wherever a moment survives, and the relaxation keeps the starting symmetry unless such an order lowers it. All this is at 0 K, for perfectly ordered crystals, without zero-point energy, spin–orbit coupling or a Hubbard U. D4 adds an attraction between pairs of atoms, whose strength goes by their elements, their numbers of neighbours and their estimated charges, and a term for triples. For many elements the pairs' strength can change abruptly with the number of neighbours, which put steps of up to 40 meV per atom in the energies of their measured crystals as we scaled the cells. Such steps turned up with Be, Na, Mg, K, Ca, Cr, Mn, Fe, Co, Ni, Rb, Sr, Tc, Ru, Pd, In, Sn, Cs, Ba, Eu, Re, Os, Tl and Pb, though seldom with some of them. Smaller ones, of up to about 7 meV per atom, also turned up with some of the other elements, most often Mo and W."}, "notes": ["The dispersion term of r²SCAN+D4 can change abruptly with an atom's number of neighbours. As we scaled measured crystals' cells, this put steps of up to 7 meV per atom in the energies of some with Sn. We didn't check this crystal or its elements' references for such a step. One could make its cell and energy wrong."], "structure": {"cell": {"a": 5.912, "c": 11.554}, "sites": [["Cd", "4a", 0, 0, 0], ["Sn", "4b", 0, 0, 0.5], ["P", "8d", 0.2573, 0.25, 0.125]], "relaxed_in": "r²SCAN+D4", "starting_structure": "a calculated one from the Materials Project", "before_relaxation": {"space_group": "I-42d", "cell": {"a": 5.931, "c": 11.618}, "sites": [["Cd", "4a", 0, 0, 0], ["Sn", "4b", 0, 0, 0.5], ["P", "8d", 0.2582, 0.25, 0.125]]}}, "values": {"volume_Å3_per_atom": 25.24, "density_g_per_cm3": 4.82, "formation_energy_eV_per_atom": -0.174, "band_gap_eV": 0.84, "least_direct_gap_eV": 0.84, "magnetic_order": "none"}, "notes_on_the_results": {"notes": ["Relaxed CdSnP₂: space group I-42d, 8 atoms in the primitive cell, 25.24 Å³ per atom, 4.82 g/cm³", "Neighbours: Cd has 4 P at 2.57 Å [CdP₄ tetrahedron]. Sn has 4 P at 2.52 Å [SnP₄ tetrahedron]. P has 2 Sn at 2.52 Å and 2 Cd at 2.57 Å.", "Formation energy: −0.174 eV per atom, from hcp Cd (space group P6_3/mmc), grey Sn (space group Fd-3m) and black P (space group Cmce; measured enthalpies start from red P or else from white P, which lies higher).", "Magnetism: no moments survive from a start with parallel spins.", "Band gap (r²SCAN+D4): 0.84 eV, direct, at Γ."]}, "run_times": {"this_calculation": ["r²SCAN+D4 single point, 3 runs (8 atoms): from 7 s (200 k-points) to 20 s (75 k-points, spin-polarised) on 4 vCPUs (AMD EPYC), summing to 37 s.", "r²SCAN+D4 relaxation (8 atoms, 5×5×5 k-mesh, 4 steps): 20 s on 4 vCPUs (AMD EPYC).", "r²SCAN+D4 single point with band energies, 2 runs (8 atoms, 147 k-points): 6 s (bands at 3 k-points) and 14 s (bands at 70 k-points) on 4 vCPUs (AMD EPYC).", "Together these used 5.1 vCPU-minutes."]}}